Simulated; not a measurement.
{"formula": "BaCuFeF7", "space_group": "Cc", "property": "electric field gradients and quadrupole couplings", "method": {"name": "r²SCAN+U (U = 3 eV on Cu and 2.5 eV on Fe)", "program": "dft", "known_error": "In our tests on 74 crystals, none a known magnet or with a U, 83 quadrupole couplings lay typically 10% from the measured ones, but small ones can be far off, and in four salts with nearly degenerate d orbitals Fe's Mössbauer splittings were mostly 1.6 to 3 times too large."}, "notes": ["The gradients are for atoms at rest. Vzz is the tensor's principal value of largest size. A coupling is the size of eQVzz/h, for the isotope's tabulated quadrupole moment Q (Stone, IAEA, INDC(NDS)-0833, 2021). A site's number counts its element's sites in the structure's order.", "The gradients are those of the magnetic state, whose order, uneven filling of the orbitals or slight distortion can give a site a gradient or an asymmetry that the structure's symmetry forbids. Where it makes a site's atoms differ, the largest is given. An NQR line leaves out the hyperfine field of that order, which would split it.", "The remaining notes are on the crystal's structure and ground state.", "A real form can lie above another if it is made at high pressure or temperature. DFT can also misrank two forms, as r²SCAN puts rutile above anatase, and hcp Co above bcc.", "In our tests on five chlorides and bromides, the gap in r²SCAN with a U was up to 1.5 eV too narrow. We have tested no fluoride, whose gap may be several eV too narrow.", "r²SCAN+U can choose the wrong magnetic order, or give one to a crystal that really has none.", "Where Cu is beyond divalent, the gap and the moments can be false: r²SCAN with a U gave both to LaCuO₃, whose films are paramagnetic metals (Wang et al., arXiv:2504.07369, 2025)."], "caution": "Some of these results are doubtful; see the notes after them.", "values": {"sites": {"Ba": {"Vzz_1e21_V_per_m2": -7.39, "asymmetry": 0.35, "isotope": "137Ba", "quadrupole_coupling_size_MHz": 42.2, "highest_NQR_line_MHz": 21.5}, "Cu": {"Vzz_1e21_V_per_m2": 27.1, "asymmetry": 0.29, "Vzz_axis": "towards a neighbouring F", "isotope": "63Cu", "quadrupole_coupling_size_MHz": 144, "highest_NQR_line_MHz": 73.1}, "Fe": {"Vzz_1e21_V_per_m2": -2.15, "asymmetry": 0.43}, "F1": {"Vzz_1e21_V_per_m2": 9.02, "asymmetry": 0.27}, "F2": {"Vzz_1e21_V_per_m2": -7.04, "asymmetry": 0.72}, "F3": {"Vzz_1e21_V_per_m2": 6.57, "asymmetry": 0.4}, "F4": {"Vzz_1e21_V_per_m2": -4.88, "asymmetry": 0.99}, "F5": {"Vzz_1e21_V_per_m2": 5.69, "asymmetry": 0.16}, "F6": {"Vzz_1e21_V_per_m2": 9.88, "asymmetry": 0.32}, "F7": {"Vzz_1e21_V_per_m2": 9.01, "asymmetry": 0.49}}}, "structure": {"cell": {"a": 10.717, "b": 10.019, "c": 5.611, "beta": 118.92}, "sites": [["Ba", "4a", 0, 0.1832, 0], ["Cu", "4a", 0.1893, 0.4047, 0.6273], ["Fe", "4a", 0.3138, 0.111, 0.8549], ["F", "4a", 0.0092, 0.3176, 0.5199], ["F", "4a", 0.1265, 0.4249, 0.2321], ["F", "4a", 0.1309, 0.0449, 0.753], ["F", "4a", 0.2634, 0.2758, 0.9741], ["F", "4a", 0.2649, 0.2003, 0.5204], ["F", "4a", 0.3725, 0.4592, 0.7262], ["F", "4a", 0.3728, 0.0458, 0.2294]], "relaxed_in": "r²SCAN+U (U = 3 eV on Cu and 2.5 eV on Fe)", "starting_structure": "a calculated one from the Open Quantum Materials Database"}, "ground_state": {"method": "r²SCAN+U", "program": "dft", "energy_above_hull_meV_per_atom": 11, "magnetic_order": "antiferromagnetic"}, "notes_on_the_results": {"notes": ["By Löwdin's projections, Cu's d orbitals hold 9.15 electrons, and dxy + dx²−y² − (dxz + dyz)/2 − dz² is +0.79, with z along the axis of Vzz. These counts move charge from anions to cations, so they compare only between sites with like neighbours, and to about 0.03 electron. A positive imbalance makes Vzz more positive, but uneven p orbitals, which aren't counted, often outweigh it.", "Where the asymmetry is near 1, Vzz's sign and axis say little.", "The remaining notes are on the crystal's structure and ground state.", "The crystal lies 11 meV per atom above another structure of this formula, one from the Materials Project in space group C2.", "The electrons with a U may settle in several states, and this is the lowest that a search found in this cell."]}, "run_times": {"this_property": ["r²SCAN+U single point with electric field gradients (40 atoms, 84 k-points, spin-polarised): 4.4 min on 16 vCPUs (AMD EPYC).", "r²SCAN+U single point (40 atoms, 84 k-points, spin-polarised): 3.6 min on 16 vCPUs (AMD EPYC).", "Together these used 2.1 vCPU-hours."]}}